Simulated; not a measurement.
{"formula": "Sr2MgWO6", "space_group": "C2/m", "property": "Bader charges", "method": {"name": "r²SCAN, with Bader's analysis of the density", "program": "our DFT code", "known_error": "In our tests on over 100 crystals, our DFT code's and VASP's mean charges of an element differed by 0.01 e in the median, and by about 0.3 e at most, in perchlorates, where our DFT code's match a calculation with all the electrons."}, "notes": ["A Bader charge is not an oxidation state: in a salt it's usually smaller, and in an alloy it also counts how the atoms share the space.", "Our own script averages the atoms' charges, and gives any maximum of the density on a bond between two like atoms of a non-metal or metalloid to those atoms.", "The values leave out spin–orbit coupling.", "The remaining notes are on the crystal's structure and ground state.", "In a wide-gap oxide of Ti, V, Nb, Ta, Mo or W, the gap in r²SCAN is typically 0 to 15% below the measured edge of absorption, by our tests."], "values": {"mean_charges_e": {"Sr": 1.64, "Mg": 1.76, "W": 3.13, "O": -1.36}, "mean_basin_volumes_Å3": {"Sr": 15.8, "Mg": 4.5, "W": 8.3, "O": 13.2}}, "structure": {"cell": {"a": 9.676, "b": 5.587, "c": 5.618, "beta": 125.43}, "sites": [["Sr", "4i", 0.2502, 0, 0.7478], ["Mg", "2a", 0, 0, 0], ["W", "2d", 0, 0.5, 0.5], ["O", "4i", 0.2593, 0, 0.2106], ["O", "8j", 0.0253, 0.2582, 0.2852]], "relaxed_in": "r²SCAN", "starting_structure": "a calculated one from the Alexandria database"}, "ground_state": {"method": "r²SCAN", "program": "our DFT code", "energy_above_hull_meV_per_atom": 0, "magnetic_order": "none"}, "run_times": {"this_property": ["Our DFT code, r²SCAN single point with Bader charges (10 atoms, 300 k-points): 17 s on 4 vCPUs (AMD EPYC)."]}}